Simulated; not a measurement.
{"formula": "C8H13NO5S", "space_group": "Cmc2_1", "property": "refractive index and optical absorption", "method": {"name": "r²SCAN+rVV10 by independent particles, moved to HSE06's gap, without excitons, local fields, phonons or spin–orbit coupling", "program": "dft", "known_error": "In our tests on three crystals of molecules or rare-gas atoms the refractive index was 6 to 9% too high, partly because their relaxed cells are denser than the measured ones."}, "notes": ["Local fields, which are strong in a molecule or a molecular ion, would lower the index most along its bonds, and can halve the birefringence, though they hardly changed a carbonate's.", "The onsets rest on HSE06's gap, which is too narrow in such crystals, and leave out excitons, which lower a real edge and so take back much of that error, or reverse it. In our two tests, that gap lay 0.3 and 0.4 eV above the measured edge of absorption.", "Coordinates of k are in the reciprocal axes of the conventional cell.", "The remaining notes are on the crystal's structure and ground state.", "In a crystal of molecules, the gap in r²SCAN+rVV10 was typically 35 to 45% narrower than by G₀W₀ in our tests."], "structure": {"cell": {"a": 19.293, "b": 8.072, "c": 6.377}, "sites": [["C", "8b", 0.0619, 0.2104, 0], ["C", "8b", 0.0704, 0.332, 0.1818], ["C", "8b", 0.1251, 0.2193, 0.8611], ["C", "8b", 0.2435, 0.1541, 0.8396], ["H", "4a", 0, 0.1813, 0.7452], ["H", "8b", 0.0606, 0.0842, 0.0651], ["H", "8b", 0.0705, 0.4613, 0.1312], ["H", "8b", 0.1165, 0.3048, 0.2744], ["H", "8b", 0.218, 0.4065, 0.4375], ["H", "8b", 0.2371, 0.0906, 0.69], ["H", "8b", 0.2412, 0.2178, 0.3113], ["O", "4a", 0, 0.1285, 0.4265], ["O", "8b", 0.1283, 0.2818, 0.6889], ["O", "8b", 0.1797, 0.1479, 0.9559], ["N", "4a", 0, 0.2496, 0.8799], ["S", "4a", 0, 0.3088, 0.368]], "relaxed_in": "r²SCAN+rVV10", "starting_structure": "a measured one from the Crystallography Open Database"}, "values": {"refractive_index_at_long_wavelengths": 1.64, "electronic_permittivity": 2.69, "refractive_index_at_589_nm": 1.66, "refractive_index_at_589_nm_by_polarisation": {"along a": 1.67, "along b": 1.6, "along c": 1.7}, "birefringence_at_long_wavelengths": 0.096, "birefringence_at_589_nm": 0.105, "abbe_number": 47, "onset_of_direct_absorption_at_1_per_μm_eV": 4.96, "onset_above_band_gap_eV": 0.07, "onset_of_direct_absorption_at_10_per_μm_eV": 5.38, "direct_absorption_at_589_nm_per_μm": 0, "efficiency_of_an_ideal_solar_cell_0.5_μm_thick_by_direct_absorption_percent": 0.0}, "ground_state": {"method": "r²SCAN+rVV10", "program": "dft", "energy_above_hull_meV_per_atom": 234, "magnetic_order": "none"}, "notes_on_the_results": {"notes": ["Every transition is moved up by 1.17 eV, which makes the least direct gap 4.96 eV, as in HSE06. The band gap in HSE06 is 4.88 eV, and without phonons nothing is absorbed between the two.", "The transition across r²SCAN+rVV10's least direct gap, at a point near k = (1, 0.39, 0), is weak: its Kane energy 2|p|²/m is 0.13 eV, as a mean over polarisations (0.40 along a, 0.00 along b and 0.00 along c). The first transition at that point whose mean Kane energy is 1 eV or more lies 2.98 eV higher.", "Some polarisation reaches 1 per μm at 4.96 eV, and at 5.80 eV all of them do, a spread of 0.85 eV. By axis, it is first reached at 4.96 eV along a, 5.80 eV along b and 5.08 eV along c.", "Up to 12 eV, the mean ε₂, smoothed by 0.1 eV, has 6 peaks, of which the lowest in energy and the most prominent are 0.80 at 5.5 eV, 2.9 at 8.0 eV, 2.3 at 9.2 eV and 2.2 at 11.1 eV.", "The remaining notes are on the crystal's structure and ground state.", "Its volume ends 7% smaller than in the measured structure from which it began. The calculation leaves out thermal and zero-point expansion."]}, "run_times": {"this_property": ["HSE06 single point with band energies (56 atoms, 15 k-points, bands at 6 k-points): 23 s on 16 vCPUs (AMD EPYC).", "r²SCAN+rVV10 single point with independent-particle optics (56 atoms, 36 k-points, 213 bands, k·p interpolation between the k-points): 24 s on 16 vCPUs (AMD EPYC).", "r²SCAN+rVV10 single point with independent-particle optics (56 atoms, 36 k-points, 1 k-point for the optics, 82 empty bands): 23 s on 16 vCPUs (AMD EPYC).", "Together these used 19 vCPU-minutes."]}}